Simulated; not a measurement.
{"formula": "C4H5CdClN2O3", "space_group": "P2_1/c", "property": "band gap", "method": {"name": "HSE06, without phonons or spin–orbit coupling, but for the values that name the coupling", "program": "dft"}, "notes": ["HSE06's band edges were sought on its k-mesh, at points where the ground state's bands lie at or near their edges, and where its own levels pointed to a narrower gap. So a place that symmetry doesn't fix is usually taken from those bands, and is only rough.", "Coordinates of k are in the reciprocal axes of the conventional cell."], "values": {"band_gap_eV": 5.35, "gap_type": "direct", "valence_top_at": "near k = (0.13, 0, 0.29)", "conduction_bottom_at": "near k = (0.13, 0, 0.29)", "least_direct_gap_eV": 5.35, "band_gap_with_spin_orbit_eV": 5.35}, "structure": {"cell": {"a": 6.837, "b": 10.279, "c": 10.858, "beta": 112.74}, "sites": [["Cd", "4e", 0.186, 0.141, 0.4989], ["C", "4e", 0.2248, 0.1442, 0.2106], ["C", "4e", 0.2422, 0.0725, 0.0972], ["C", "4e", 0.2621, 0.5681, 0.4491], ["C", "4e", 0.2745, 0.5597, 0.5791], ["O", "4e", 0.192, 0.235, 0.6984], ["O", "4e", 0.2396, 0.0781, 0.3123], ["O", "4e", 0.4421, 0.6442, 0.9096], ["N", "4e", 0.2129, 0.1391, 0.9856], ["N", "4e", 0.2247, 0.0529, 0.8979], ["H", "4e", 0.2107, 0.0869, 0.8066], ["H", "4e", 0.2784, 0.6489, 0.3903], ["H", "4e", 0.3006, 0.6384, 0.6492], ["H", "4e", 0.3726, 0.5651, 0.8606], ["H", "4e", 0.3931, 0.6467, 0.9827], ["Cl", "4e", 0.2178, 0.589, 0.1139]], "relaxed_in": "r²SCAN+rVV10", "starting_structure": "a measured one from the Crystallography Open Database"}, "ground_state": {"method": "r²SCAN+rVV10", "program": "dft", "energy_above_hull_meV_per_atom": 164, "band_gap_eV": 4.44, "magnetic_order": "none"}, "notes_on_the_results": {"notes": ["The valence bands are as high at the zone-boundary point k = (0.5, 0, 0), to within 0.01 eV.", "Spin–orbit coupling doesn't change the gap in r²SCAN on this structure, and so is taken not to change HSE06's."], "on_the_method": {"known_error": "In our tests on crystals other than halides to which it gave 4 to 6 eV, HSE06 missed 14 measured band gaps by 0.4 eV on average, nearly always too narrow, and 28 edges of absorption by as much, either way."}}, "run_times": {"this_property": ["HSE06 single point with band energies (64 atoms, 12 k-points, bands at 6 k-points): 5.8 min on 32 vCPUs (AMD EPYC).", "r²SCAN single point, 2 runs (64 atoms): 12 s (20 k-points) and 26 s (60 k-points) on 16 vCPUs (Intel Xeon).", "r²SCAN single point with band energies, 3 runs (64 atoms, 20 k-points): from 22 s (bands at 20 k-points) to 1.9 min (bands at 47 k-points) on 16 vCPUs (Intel Xeon), summing to 3.0 min.", "r²SCAN+SOC single point with band energies (64 atoms, 20 k-points, with a search for the band edges): 92 min on 16 vCPUs (Intel Xeon).", "Together these used 29 vCPU-hours.", "Of these, the runs added for a study of the band edges with spin–orbit coupling used 26 vCPU-hours."]}}